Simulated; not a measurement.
{"series": "Core levels of the products of the adsorption of the disubstituted silanes, SiH2X2, on Ge(100)-(2×1), with one OH and one H on each dimer, and every OH on the same side of the row", "what_changes": "the group X", "about": "These values are gathered from the members' own records, and the series may have further members that aren't given here. A pair of members is compared in the methods that have both. The methods disagree on it if two put it in opposite orders, each by more than any stated margin, and it's otherwise too close to tell if one is within that margin. Signs are counted likewise. A percentage is null where the mean size is within the margin. Agreement between methods doesn't show that they're right.", "quantities": [{"quantity": "Si 2p3/2 binding energy from the clean face's vacuum level, in eV", "methods_and_checks": ["Plane-wave PAW DFT in VASP 6.6.1, as the difference of total energies with and without a core hole, corrected on a surface for the hole's periodic images. Each functional takes the same structure, which r²SCAN+rVV10 in our DFT code relaxed, mostly from a learned potential's proposal. Each element's binding energies are tied to one measured line, so the functionals' agreement on their size shows little, and it's their changes between members that test them. The runs have a frozen core, and on our test molecules r²SCAN's 2p shifts of Al, Si, P and S were on average 6 to 7% larger than all-electron PySCF's, by up to 0.6 eV, and some metals' were off by as large a share or more. A small shift whose initial- and final-state parts nearly cancel can be off by a larger one. A member with unlike atoms of an element gives the sort that its note names. Unless the quantity names an element, that atom can be of another element from one member to the next, as the one that binds comes first. Outside metals each face has its own zero, its vacuum level, so a change of binding energy between faces includes that of their potentials, and spectra wouldn't show it as it stands. Members can differ in their site and coverage, and their own records have the known errors."], "members": [{"member": "SiH2Cl2", "note": "2p3/2 of Si in Cl2HSi, bonded to H and 2 Cl, and to O of the surface; its sort is unchecked against measurements", "r²SCAN": 107.67, "HSE06": 107.76, "PBEsol": 107.47}, {"member": "SiH2I2", "note": "2p3/2 of Si in HISi, bonded to H and I, and to 2 O of the surface; its sort is unchecked against measurements", "r²SCAN": 106.84, "HSE06": 106.93, "PBEsol": 106.66}], "agreement": {"margin": 0.1, "all methods": {"on_each_member's_sign": {"agree": 2, "disagree": 0}, "on_each_pair's_order": {"agree": 1, "disagree": 0}}, "HSE06 against r²SCAN": {"on_each_member's_sign": {"agree": 2, "disagree": 0}, "on_each_pair's_order": {"agree": 1, "disagree": 0}, "mean_difference": 0.09, "mean_absolute_difference_as_percent_of_the_mean_size": 0.1, "mean_absolute_difference_in_changes_between_members_as_percent_of_their_mean_size": 0.0}, "PBEsol against r²SCAN": {"on_each_member's_sign": {"agree": 2, "disagree": 0}, "on_each_pair's_order": {"agree": 1, "disagree": 0}, "mean_difference": -0.19, "mean_absolute_difference_as_percent_of_the_mean_size": 0.2, "mean_absolute_difference_in_changes_between_members_as_percent_of_their_mean_size": 2.4}}}, {"quantity": "shift of the named atom's line from the free molecule's, in eV", "methods_and_checks": ["Plane-wave PAW DFT in VASP 6.6.1, as the difference of total energies with and without a core hole, corrected on a surface for the hole's periodic images. Each functional takes the same structure, which r²SCAN+rVV10 in our DFT code relaxed, mostly from a learned potential's proposal. Each element's binding energies are tied to one measured line, so the functionals' agreement on their size shows little, and it's their changes between members that test them. The runs have a frozen core, and on our test molecules r²SCAN's 2p shifts of Al, Si, P and S were on average 6 to 7% larger than all-electron PySCF's, by up to 0.6 eV, and some metals' were off by as large a share or more. A small shift whose initial- and final-state parts nearly cancel can be off by a larger one. A member with unlike atoms of an element gives the sort that its note names. Unless the quantity names an element, that atom can be of another element from one member to the next, as the one that binds comes first. Outside metals each face has its own zero, its vacuum level, so a change of binding energy between faces includes that of their potentials, and spectra wouldn't show it as it stands. Members can differ in their site and coverage, and their own records have the known errors."], "members": [{"member": "SiH2Cl2", "note": "2p3/2 of Si in Cl2HSi, bonded to H and 2 Cl, and to O of the surface; counted from free SiH2Cl2's Si bonded to 2 H and 2 Cl; its sort is unchecked against measurements", "r²SCAN": -1.17, "HSE06": -1.12, "PBEsol": -1.27}, {"member": "SiH2I2", "note": "2p3/2 of Si in HISi, bonded to H and I, and to 2 O of the surface; counted from free SiH2I2's Si bonded to 2 H and 2 I; its sort is unchecked against measurements", "r²SCAN": -1.19, "HSE06": -1.14, "PBEsol": -1.3}], "agreement": {"margin": 0.1, "all methods": {"on_each_member's_sign": {"agree": 2, "disagree": 0}, "on_each_pair's_order": {"agree": 0, "disagree": 0, "too_close_to_tell": 1}}, "HSE06 against r²SCAN": {"on_each_member's_sign": {"agree": 2, "disagree": 0}, "on_each_pair's_order": {"agree": 0, "disagree": 0, "too_close_to_tell": 1}, "mean_difference": 0.05, "mean_absolute_difference_as_percent_of_the_mean_size": 4.2, "mean_absolute_difference_in_changes_between_members_as_percent_of_their_mean_size": null}, "PBEsol against r²SCAN": {"on_each_member's_sign": {"agree": 2, "disagree": 0}, "on_each_pair's_order": {"agree": 0, "disagree": 0, "too_close_to_tell": 1}, "mean_difference": -0.105, "mean_absolute_difference_as_percent_of_the_mean_size": 8.9, "mean_absolute_difference_in_changes_between_members_as_percent_of_their_mean_size": null}}}, {"quantity": "shift from the substrate's own line, of a surface atom that the species has changed, in eV", "methods_and_checks": ["Plane-wave PAW DFT in VASP 6.6.1, as the difference of total energies with and without a core hole, corrected on a surface for the hole's periodic images. Each functional takes the same structure, which r²SCAN+rVV10 in our DFT code relaxed, mostly from a learned potential's proposal. Each element's binding energies are tied to one measured line, so the functionals' agreement on their size shows little, and it's their changes between members that test them. The runs have a frozen core, and on our test molecules r²SCAN's 2p shifts of Al, Si, P and S were on average 6 to 7% larger than all-electron PySCF's, by up to 0.6 eV, and some metals' were off by as large a share or more. A small shift whose initial- and final-state parts nearly cancel can be off by a larger one. A member with unlike atoms of an element gives the sort that its note names. Unless the quantity names an element, that atom can be of another element from one member to the next, as the one that binds comes first. Outside metals each face has its own zero, its vacuum level, so a change of binding energy between faces includes that of their potentials, and spectra wouldn't show it as it stands. Members can differ in their site and coverage, and their own records have the known errors."], "members": [{"member": "SiH2Cl2", "note": "3d5/2 of surface Ge bonded to H and 3 Ge; its sort is unchecked against measurements", "r²SCAN": 0.13, "HSE06": 0.12, "PBEsol": 0.1}, {"member": "SiH2I2", "note": "3d5/2 of surface Ge bonded to 3 Ge, and to I of the species; its sort is unchecked against measurements", "r²SCAN": 0.49, "HSE06": 0.51, "PBEsol": 0.44}], "agreement": {"margin": 0.1, "all methods": {"on_each_member's_sign": {"agree": 1, "disagree": 0, "too_close_to_tell": 1}, "on_each_pair's_order": {"agree": 1, "disagree": 0}}, "HSE06 against r²SCAN": {"on_each_member's_sign": {"agree": 2, "disagree": 0}, "on_each_pair's_order": {"agree": 1, "disagree": 0}, "mean_difference": 0.005, "mean_absolute_difference_as_percent_of_the_mean_size": 4.8, "mean_absolute_difference_in_changes_between_members_as_percent_of_their_mean_size": 8.3}, "PBEsol against r²SCAN": {"on_each_member's_sign": {"agree": 1, "disagree": 0, "too_close_to_tell": 1}, "on_each_pair's_order": {"agree": 1, "disagree": 0}, "mean_difference": -0.04, "mean_absolute_difference_as_percent_of_the_mean_size": 12.9, "mean_absolute_difference_in_changes_between_members_as_percent_of_their_mean_size": 5.6}}}]}